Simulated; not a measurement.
{"formula": "Ba2Zr3O8", "space_group": "C2/m", "property": "Seebeck coefficient against doping and temperature", "of": {"carriers": "holes"}, "method": {"name": "Boltzmann equation at a constant relaxation time, on r²SCAN's bands with spin–orbit coupling", "program": "The DFT code and BoltzTraP2 26.3.1", "known_error": "In our only tests with gaps over 1 eV in r²SCAN, on three oxides and TiCoSb, whose gaps reach 2.2 eV, it fell short of all 14 measured coefficients, typically by a third."}, "notes": ["BoltzTraP2 interpolated the bands from 293 k-points that symmetry leaves distinct, and misses further points near the edges by about 1 meV.", "Each mass is that of one parabolic band with as many holes and the same conductivity or Seebeck coefficient.", "The values without an axis are for grains of all orientations side by side. In so low a symmetry the axes are the conductivity's principal ones, which are found anew at each doping and temperature.", "While one sign of carrier conducts, the coefficient depends on how the relaxation time changes with energy, and not on its length. The second set of values has scattering in proportion to the density of states, which in doped crystals missed measurements by more, nearly always falling short, and sometimes had the wrong sign.", "Doping only moves the Fermi level in the static crystal's bands, which is crude at 10²¹ per cm³. Phonon drag and polarons are left out, and whether the crystal can be so doped or so heated isn't calculated.", "The remaining notes are on the crystal's structure and ground state.", "The gap in r²SCAN is typically 20 to 30% too narrow, by our tests."], "caution": "Some of these results are doubtful; see the notes after them.", "structure": {"cell": {"a": 12.541, "b": 6.629, "c": 5.563, "beta": 110.55}, "sites": [["Ba", "4i", 0.2814, 0, 0.8352], ["Zr", "2a", 0, 0, 0], ["Zr", "4h", 0, 0.2618, 0.5], ["O", "4i", 0.0912, 0, 0.4027], ["O", "4i", 0.3992, 0, 0.5273], ["O", "8j", 0.0957, 0.2146, 0.8858]], "relaxed_in": "r²SCAN", "starting_structure": "a guess, made by putting other elements into a known structure and scaling its cell"}, "values": {"net_doping_per_cm3": [1e+18, 1e+19, 1e+20, 1e+21], "seebeck_coefficient_microvolt_per_K": {"300 K": [761, 562, 365, 174], "600 K": [823, 624, 426, 228], "900 K": [853, 655, 456, 258]}, "seebeck_coefficient_with_scattering_by_density_of_states_microvolt_per_K": {"300 K": [702, 504, 310, 141], "600 K": [795, 597, 399, 206], "900 K": [832, 634, 435, 238]}, "seebeck_coefficient_by_axis_microvolt_per_K": {"best conducting": {"300 K": [744, 546, 348, 159], "600 K": [814, 616, 418, 230], "900 K": [848, 650, 451, 251]}, "second": {"300 K": [786, 588, 390, 190], "600 K": [827, 629, 430, 222], "900 K": [847, 648, 450, 252]}, "third": {"300 K": [744, 546, 350, 167], "600 K": [838, 640, 442, 249], "900 K": [893, 695, 497, 302]}}, "conductivity_over_relaxation_time_1e18_per_ohm_m_s": {"300 K": [0.0077, 0.077, 0.76, 7.1], "600 K": [0.006, 0.06, 0.59, 5.7], "900 K": [0.0048, 0.048, 0.48, 4.6]}, "conductivity_over_relaxation_time_by_axis_1e18_per_ohm_m_s": {"best conducting": {"300 K": [0.011, 0.11, 1.1, 9.8], "600 K": [0.008, 0.08, 0.8, 7.7], "900 K": [0.0064, 0.064, 0.63, 6.1]}, "second": {"300 K": [0.0091, 0.091, 0.91, 9.3], "600 K": [0.0079, 0.079, 0.79, 7.5], "900 K": [0.0062, 0.062, 0.62, 5.9]}, "third": {"300 K": [0.0025, 0.025, 0.25, 2.2], "600 K": [0.0019, 0.019, 0.19, 1.9], "900 K": [0.0018, 0.018, 0.18, 1.8]}}, "fermi_level_below_the_valence_band_top_eV": {"300 K": [-0.16, -0.1, -0.04, 0.03], "600 K": [-0.39, -0.27, -0.15, -0.02], "900 K": [-0.63, -0.45, -0.27, -0.08]}, "conductivity_mass_in_electron_masses": {"300 K": [3.7, 3.7, 3.7, 4.0], "600 K": [4.7, 4.7, 4.7, 5.0], "900 K": [5.9, 5.9, 5.9, 6.1]}, "seebeck_mass_in_electron_masses": {"300 K": [7.9, 7.9, 7.9, 7.6], "600 K": [6.4, 6.4, 6.4, 6.1], "900 K": [5.4, 5.4, 5.4, 5.2]}, "highest_power_factor_over_relaxation_time_1e10_W_per_m_K2_s": {"300 K": 21, "600 K": 30, "900 K": 30}, "doping_at_that_power_factor_per_cm3": {"300 K": 1e+21, "600 K": 1e+21, "900 K": 1e+21}, "seebeck_coefficient_at_that_power_factor_microvolt_per_K": {"300 K": 174, "600 K": 228, "900 K": 258}, "gap_of_these_bands_eV": 4.4}, "ground_state": {"method": "r²SCAN", "program": "dft", "energy_above_hull_meV_per_atom": 91, "magnetic_order": "none"}, "notes_on_the_results": {"notes": ["The bands have a gap of 4.40 eV, against a gap of 4.40 eV without spin–orbit coupling.", "Within 0.3 eV of their top, the valence bands have maxima at a point near k = (0.01, 0.46, 0) (2 valleys), at the zone-boundary point k = (0.5, 0.5, −0.5) (2 valleys, 0.07 eV lower), at a point near k = (0.67, 0.22, −0.46) (2 valleys, 0.24 eV lower), at a point near k = (0, 0.58, 0) (2 valleys, 0.26 eV lower) and further off at other points. Here k is in the reciprocal axes of the conventional cell. Valleys with a barrier of under 15 meV between them count as one.", "The highest power factor is sought among the dopings of 10¹⁷ to 10²¹ per cm³ that give the coefficient the carriers' own sign, and leave the Fermi level within 0.5 eV of the gap. At 300, 600 and 900 K it is still rising at one of those limits."]}, "run_times": {"this_property": ["r²SCAN+SOC single point with band energies, 2 runs (13 atoms, 48 k-points): 20 s (bands at 55 k-points) and 69 s (bands at 278 k-points) on 16 vCPUs (AMD EPYC).", "BoltzTraP2, band interpolation and Boltzmann transport (13 atoms, 15 bands, 293 irreducible k-points): 7 s on 4 vCPUs (Intel Xeon).", "BoltzTraP2, band interpolation and search for valleys (13 atoms, 15 bands, 293 irreducible k-points): 3 s on 4 vCPUs (Intel Xeon).", "Together these used 24 vCPU-minutes."]}}